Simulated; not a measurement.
{"formula": "ZnZrF6", "space_group": "R-3", "property": "relaxed structure and formation energy", "method": {"name": "r²SCAN", "program": "dft", "known_error": "On oxides and halides in our tests, it missed measured formation enthalpies by 0.07 eV per atom and volumes by 1% on average. Its competing phases and elements may have used any of our builds. Put on one zero, their energies agreed within 0.13 meV per atom in nine of ten, but about one magnetic run in fifty ended in another state."}, "notes": ["The hull is built from a list of measured and predicted phases of these elements, in the same method. Most of those were relaxed by a learned potential and then loosely by DFT, which in a few left the potential's cell as it was.", "In our tests the cohesive energies of 22 transition metals missed by 0.4 eV per atom on average, and a compound carries its elements' errors in proportion.", "The formation energy is relative to hcp Zn, ω-Zr (lower in r²SCAN than its usual form) and F₂ molecules.", "The gap of a halide in r²SCAN is typically 25 to 35% too narrow, by our tests."], "structure": {"cell": {"a": 5.379, "c": 14.042}, "sites": [["Zn", "3a", 0, 0, 0], ["Zr", "3b", 0, 0, 0.5], ["F", "18f", 0.0004, 0.4009, 0.7503]], "relaxed_in": "r²SCAN", "before_relaxation": {"source": "a calculated one from the Open Quantum Materials Database", "space_group": "R-3", "cell": {"a": 4.926, "c": 13.871}, "sites": [["Zn", "3a", 0, 0, 0], ["Zr", "3b", 0, 0, 0.5], ["F", "18f", 0.002, 0.3293, 0.7497]]}}, "values": {"formation_energy_eV_per_atom": -3.485, "energy_above_hull_meV_per_atom": 15, "cohesive_energy_eV_per_atom": 5.04, "band_gap_eV": 6.62, "gap_is_direct": false, "least_direct_gap_eV": 6.77, "density_g_per_cm3": 3.83, "volume_Å3_per_atom": 14.66, "magnetic_order": "none", "dimensions_of_bonding": 3, "is_polar": false, "nearest_neighbours_Å": {"Zn–F": 2.02, "Zr–F": 2.02}, "neighbours": {"Zn": "6 F at 2.02 Å [ZnF₆ octahedron]", "Zr": "6 F at 2.02 Å [ZrF₆ octahedron]", "F": "1 Zr at 2.02 Å and 1 Zn at 2.02 Å (Zr–F–Zn 149°)"}, "shortest_distances_of_other_pairs_Å": {"Zn–Zr": 3.89}, "lowest_mixture_of_other_formulas": [{"formula": "ZrF4", "space_group": "P2_1/c", "share_of_atoms": 0.625, "formation_energy_eV_per_atom": -4.045, "structure_is_from": "the Materials Project"}, {"formula": "ZnF2", "space_group": "P4_2/mnm", "share_of_atoms": 0.375, "formation_energy_eV_per_atom": -2.591, "structure_is_from": "the Materials Project"}], "energy_above_that_mixture_meV_per_atom": 15}, "notes_on_the_results": {"notes": ["DFT reaches this structure both by itself and after a learned potential has taken the relaxation's first steps. No distortion of lower symmetry was looked for, except any that an order of spins or orbitals brings, so the crystal may be unstable against one.", "Through its 6 F, Zn shares corners with 6 Zr. Through its 6 F, Zr shares corners with 6 Zn.", "Another structure of this formula, one from the Materials Project in space group Fm-3m, lies 4 meV per atom above the crystal, which counts as a tie, and its volume is about 11% larger.", "The relaxed crystal is itself among the listed phases, one built by analogy with a form of ZnTiF₆.", "No moments survive from a start with parallel spins.", "The band gap is indirect, from the zone-boundary point k = (0.5, 0, 0.5) to the zone-boundary point k = (0, 0.5, 1). The least direct gap lies at the zone-boundary point k = (0.5, 0, 0.5). Here k is in the reciprocal axes of the conventional cell."]}, "run_times": {"relaxation_and_ground_state": ["The learned potential PET-MAD, first guess at the structure, which DFT may not use (8 atoms): 12 s on 4 vCPUs (AMD EPYC).", "r²SCAN single point, 3 runs (8 atoms): from 7 s (98 k-points, spin-polarised) to 8 s (7×7×7 k-mesh) on 4 vCPUs (AMD EPYC), summing to 22 s.", "r²SCAN relaxation, 3 runs (8 atoms): from 5 s (4×4×4 k-mesh, 2 steps) to 10 s (4×4×4 k-mesh, 8 steps) on 4 vCPUs (AMD EPYC), summing to 23 s.", "r²SCAN single point with band energies, 2 runs (8 atoms, 98 k-points): 8 s (bands at 92 k-points) and 8 s (bands at 48 k-points) on 4 vCPUs (AMD EPYC).", "Together these used 4.9 vCPU-minutes."]}}